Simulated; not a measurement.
{"formula": "Cu3Au2", "space_group": "Immm", "property": "relaxed structure and formation energy", "method": {"name": "r²SCAN", "program": "dft", "known_error": "On alloys and other crystals with few anions or none in our tests, it missed measured formation enthalpies by 0.05 eV per atom and volumes by 1.5% on average. Its competing phases and elements may have used any of our builds. Put on one zero, their energies agreed within 0.13 meV per atom in nine of ten, but about one magnetic run in fifty ended in another state."}, "notes": ["A learned potential took the relaxation's first steps, and DFT finished it. No distortion of lower symmetry was looked for, except any that an order of spins or orbitals brings, so the crystal may be unstable against one.", "The values with spin–orbit coupling rest on a further run, with no atom moved. All the others leave it out.", "The hull is built from a list of measured and predicted phases of these elements, in the same method. Most of those were relaxed by a learned potential and then loosely by DFT, which in a few left the potential's cell as it was.", "In our tests the cohesive energies of 22 transition metals missed by 0.4 eV per atom on average, and a compound carries its elements' errors in proportion.", "The states at the Fermi level are averaged over about 0.1 eV.", "A label such as Cu1 counts that element's sites, in the structure's order.", "The formation energy is relative to fcc Cu and fcc Au."], "values": {"formation_energy_eV_per_atom": -0.01, "energy_above_hull_meV_per_atom": 39, "cohesive_energy_eV_per_atom": 3.72, "band_gap_eV": 0.0, "states_at_fermi_level_per_eV_per_atom": 0.27, "unenhanced_sommerfeld_coefficient_mJ_per_K2_per_mol_of_atoms": 0.64, "density_g_per_cm3": 13.81, "volume_Å3_per_atom": 14.06, "magnetic_order": "none", "formation_energy_with_spin_orbit_eV_per_atom": -0.017, "band_gap_with_spin_orbit_eV": 0.0, "states_at_fermi_level_with_spin_orbit_per_eV_per_atom": 0.27, "dimensions_of_bonding": 3, "is_polar": false, "nearest_neighbours_Å": {"Cu–Cu": 2.49, "Cu–Au": 2.66}, "neighbours": {"Cu1": "10 Cu (8 at 2.53 and 2 at 2.76 Å) and 2 Au at 2.73 Å [cuboctahedron]", "Cu2": "7 Cu (1 at 2.49, 4 at 2.53 and 2 at 2.76 Å) and 4 Au at 2.66 Å", "Au": "5 Cu (4 at 2.66 and 1 at 2.73 Å) and 6 Au (2 at 2.76 and 4 at 2.92 Å)"}, "lowest_mixture_of_other_formulas": [{"formula": "CuAu", "space_group": "P4/mmm", "share_of_atoms": 0.6, "formation_energy_eV_per_atom": -0.055, "structure_is_from": "the Materials Project"}, {"formula": "Cu3Au", "space_group": "Pm-3m", "share_of_atoms": 0.4, "formation_energy_eV_per_atom": -0.041, "structure_is_from": "the Materials Project"}], "energy_above_that_mixture_meV_per_atom": 39}, "structure": {"cell": {"a": 2.765, "b": 3.442, "c": 14.77}, "sites": [["Cu", "2a", 0, 0, 0], ["Cu", "4i", 0, 0, 0.4158], ["Au", "4i", 0, 0, 0.185]], "relaxed_in": "r²SCAN", "before_relaxation": {"source": "a calculated one from the Alexandria database", "space_group": "Immm", "cell": {"a": 2.778, "b": 3.561, "c": 14.773}, "sites": [["Cu", "2a", 0, 0, 0], ["Cu", "4i", 0, 0, 0.4147], ["Au", "4i", 0, 0, 0.1858]]}}, "notes_on_the_results": {"notes": ["Another structure of this formula, one from OQMD in space group P4/m, lies 30 meV per atom below the crystal. That structure has a formation energy of −0.040 eV per atom and 13.9 Å³ per atom, and is listed with 10 atoms in its primitive cell. On its own mesh of k-points, that structure's gap is zero in r²SCAN.", "No lower state came from starting with parallel spins."]}, "run_times": {"relaxation_and_ground_state": ["The learned potential PET-MAD, first guess at the structure, which DFT may not use (5 atoms): 8 s on 4 vCPUs (AMD EPYC).", "r²SCAN single point, 5 runs (5 atoms): from 9 s (480 k-points, light settings) to 21 s (1,296 k-points) on 4 vCPUs (Intel Xeon), summing to 75 s.", "r²SCAN relaxation (5 atoms, 560 k-points, 8 steps): 23 s on 4 vCPUs (Intel Xeon).", "r²SCAN relaxation (5 atoms, 1,296 k-points, 5 steps): 19 s on 16 vCPUs (Intel Xeon).", "r²SCAN single point with band energies (5 atoms, 640 k-points, bands at 477 k-points): 46 s on 4 vCPUs (Intel Xeon).", "r²SCAN single point with density of states (5 atoms, 288 k-points, 2,304-point k-mesh for the density of states): 26 s on 4 vCPUs (Intel Xeon).", "r²SCAN+SOC single point with density of states (5 atoms, 288 k-points, 2,304-point k-mesh for the density of states): 23 s on 16 vCPUs (Intel Xeon).", "Together these used 23 vCPU-minutes."]}}